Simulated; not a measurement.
{"formula": "Mg3Zn", "space_group": "Cmcm", "property": "Bader charges", "method": {"name": "r²SCAN, with Bader's analysis of the density", "program": "our DFT code", "known_error": "In our tests on over 100 crystals, our DFT code's and VASP's mean charges of an element differed by 0.01 e in the median, and by about 0.3 e at most, in perchlorates, where our DFT code's match a calculation with all the electrons."}, "notes": ["A Bader charge is not an oxidation state: in a salt it's usually smaller, and in an alloy it also counts how the atoms share the space.", "Our own script averages the atoms' charges, and gives any maximum of the density on a bond between two like atoms of a non-metal or metalloid to those atoms.", "Electrons between the atoms, as in an electride, count as an atom's unless the density has a maximum there."], "caution": "Some of these results are doubtful; see the notes after them.", "structure": {"cell": {"a": 3.219, "b": 10.952, "c": 9.059}, "sites": [["Mg", "4c", 0, 0.0395, 0.25], ["Mg", "8f", 0, 0.3643, 0.0348], ["Zn", "4c", 0, 0.7551, 0.25]], "relaxed_in": "r²SCAN", "starting_structure": "a calculated one from the Open Quantum Materials Database"}, "values": {"mean_charges_e": {"Mg": null, "Zn": -3.12}, "mean_basin_volumes_Å3": {"Mg": 10.6, "Zn": 44.4}, "electrons_outside_the_atoms_per_formula_unit": null}, "ground_state": {"method": "r²SCAN", "program": "our DFT code", "energy_above_hull_meV_per_atom": 10, "magnetic_order": "none"}, "notes_on_the_results": {"notes": ["The density has maxima away from the nuclei, whose 0.35 electrons per formula unit belong to no atom.", "Some are so faint that a small change of the density could remove them. Mg has +1.16 e with them and about +1.04 without, so its charge is not settled.", "The basins leave out 5% of the cell, where the density is under 0.001 electrons per bohr³ or belongs to no atom.", "The remaining notes are on the crystal's structure and ground state.", "Learned potentials relaxed some other structures of this formula and put them higher, and DFT didn't calculate them, so one may still be lower."]}, "run_times": {"this_property": ["Our DFT code, r²SCAN single point with Bader charges (8 atoms, 600 k-points): 26 s on 4 vCPUs (AMD EPYC)."]}}